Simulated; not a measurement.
{"formula": "SnNb2O6", "space_group": "C2/c", "property": "point defect", "of": {"defect": "interstitial H"}, "method": {"name": "DD-RSH-CAM supercell at one k-point, with the atoms held where r²SCAN left them after a search in PBEsol, and corrected for its size", "program": "VASP 6.6.1, with our DFT code for the band gap and the permittivities, and pydefect 0.10.1 for the correction", "known_error": "This sort of defect wasn't checked systematically, but donors' levels deeper than 0.1 eV were 0.4 eV from measured ones on average, and anion vacancies' 0.2 eV."}, "notes": ["VASP then ran DD-RSH-CAM on three of the defect's structures and on the perfect cell, with the atoms held. Those are the states that were stable in r²SCAN or might become so, and the hybrid hasn't tested any other charge. The valence-band top is the perfect cell's highest level, moved by r²SCAN's step from its k-point to the true top, and the gap of 2.8 eV is DD-RSH-CAM's by our DFT code. These values leave out spin–orbit coupling, which hardly changes the ground state's gap. DD-RSH-CAM's share of exact exchange falls from 100% at short range to 16% at long range, which is the inverse of the crystal's electronic permittivity, and is half way between at 0.4 Å. Where a band edge is made of d levels whose shell isn't full, DD-RSH-CAM's gap can be far too wide: by 1 to 3 eV in the monoxides from MnO to NiO (Liu et al., 2020, J. Phys.: Condens. Matter 32, 015502). In our tests it is 0.7 eV too wide in TiO₂, whose shell is empty, and in LiCoO₂, whose cobalt has no moment, it is 6.5 eV where HSE06 gives 4.2.", "Only its likeliest places were calculated, so a lower one may have been missed. Only the nearest neighbours are listed, so longer bonds may be left out.", "The remaining notes are on the crystal's structure and ground state.", "The gap in r²SCAN is typically 20 to 30% too narrow, by our tests."], "caution": "Some of these results are doubtful; see the notes after them.", "values": {"host_band_gap_eV": 2.83, "stable_charges": null, "transition_levels": [{"charges": "+1/0", "above_valence_band_eV": null, "below_conduction_band_eV": null}]}, "structure": {"cell": {"a": 17.168, "b": 4.892, "c": 5.586, "beta": 91.4}, "sites": [["Sn", "4e", 0, 0.2273, 0.25], ["Nb", "8f", 0.1699, 0.2407, 0.6749], ["O", "8f", 0.0729, 0.0804, 0.5931], ["O", "8f", 0.1435, 0.4605, 0.9267], ["O", "8f", 0.2192, 0.0607, 0.3508]], "relaxed_in": "r²SCAN", "starting_structure": "a measured one from the Crystallography Open Database"}, "ground_state": {"method": "r²SCAN", "program": "our DFT code", "energy_above_hull_meV_per_atom": 0, "magnetic_order": "none"}, "notes_on_the_results": {"notes": ["Charges from +1 to −1 were calculated, in a supercell of 72 atoms whose images lie 10.4 Å apart. There, at one mean-value k-point, away from Γ, VASP relaxed twelve defect structures with PBEsol, and then, with r²SCAN, the best at each charge that the defect held. A relaxation stops, often at its first step in the second functional, once it is predicted to gain under 4 meV more in the first or 8 meV in the second, and that gain is counted. One that runs out of steps may have up to 50 meV left. The size correction (after Kumagai and Oba) uses a static permittivity of 20 to over 200 by axis.", "The study in r²SCAN has these doubts. An electron traps itself beside it by 0.29 eV, and in the perfect crystal by perhaps 0.18 eV, so the defect hardly binds it, and the energy and levels at a charge of 0 aren't counted. The hybrid ran only on its structures, so a level beside a charge of 0 isn't settled here either.", "As the Fermi level rises through the gap, the defect's charge seems to go from +1 to 0. (+1/0) isn't settled, and came out 2.26 eV above the valence-band top and 0.56 eV below the conduction-band bottom. No negative state was found to be stable in the gap (though the crossing (0/−1) lies only 0.08 eV inside the conduction band).", "Counting from the valence-band top, the study from r²SCAN's energies, in HSE06's gap of 2.5 eV, has (+1/0) at 2.22 eV; (0/−1) unsettled at 2.25 eV. That puts (+1/0) 0.29 eV below HSE06's conduction-band bottom. That study's energy at a charge of 0 isn't plain r²SCAN's, whose self-interaction tends to spread a carrier. The trapped electron's energy is taken from its orbital, as calculated in the same structure without that carrier. Not all of that study's levels are settled.", "At a charge of +1, it has 1 O at 0.99 Å. At a charge of 0, with one unpaired electron and 52% of the atoms' spin on one Nb, it has 1 O at 0.99 Å."]}, "run_times": {"this_property": ["Our DFT code, r²SCAN DFPT permittivity and Born charges with their ground state (18 atoms, 72 k-points, 72-point k-mesh for the density and further k-points of its own for the field's response): 16 s on 16 vCPUs (AMD EPYC).", "Our DFT code, RPA@r²SCAN dielectric matrix at one q-point with its ground state (18 atoms, 6 k-points, 978 empty bands, 150 eV screening cutoff): 25 s on 16 vCPUs (AMD EPYC).", "Our DFT code, DD-RSH-CAM single point (18 atoms, 36 k-points): 41 s on 16 vCPUs (AMD EPYC).", "Our DFT code, DD-RSH-CAM's screened stand-in single point with band energies (18 atoms, 36 k-points, bands at 3 k-points): 88 s on 16 vCPUs (AMD EPYC).", "Our DFT code, r²SCAN single point (18 atoms, 36 k-points): 10 s on 4 vCPUs (Intel Xeon Platinum 8488C).", "Our DFT code, HSE06 single point with band energies (18 atoms, 36 k-points, bands at 3 k-points): 58 s on 16 vCPUs (AMD EPYC).", "Our DFT code, r²SCAN single point with band energies (18 atoms, 100 k-points, bands at 4 k-points): 18 s on 4 vCPUs (AMD EPYC 9R45).", "Our DFT code, r²SCAN DFPT Γ-point phonons, permittivity and Born charges with their ground state (18 atoms, 72 k-points, 72-point k-mesh for the density and further k-points of its own for the field's response): 53 s on 16 vCPUs (Intel Xeon).", "Our DFT code, r²SCAN DFPT Γ-point phonons with their ground state (18 atoms, 270 k-points): 3.0 min on 16 vCPUs (Intel Xeon).", "pydefect, finite-size charge corrections, 19 runs: 2 to 4 s each on 4 vCPUs, summing to 44 s.", "Its runs, timed or not, include those on the perfect crystal, and the semilocal search for the defect's structures."]}}